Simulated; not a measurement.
{"formula": "CuAsSe", "space_group": "Pbcn", "property": "band gap under pressure", "method": {"name": "r²SCAN, from cells of slightly less and more volume with the shape and atoms relaxed, at 0 K", "program": "dft", "known_error": "In our tests of r²SCAN on nine mostly stiff crystals without moments, the gap's dE/d ln V was on average 1.0 eV from the measured one and its dE/dP 7 meV per GPa, though a soft crystal's error per GPa can be many times that."}, "notes": ["The remaining notes are on the crystal's structure and ground state.", "r²SCAN puts Cu's and Ag's filled d levels too high, so such a compound's gap is typically 0.6 to 1.1 eV too narrow, and can close."], "values": {"gap_slope_with_pressure_meV_per_GPa": 39.9, "gap_slope_with_log_volume_eV": -2.71, "least_direct_gap_slope_with_log_volume_eV": -2.71, "hydrostatic_bulk_modulus_GPa": 67.9}, "structure": {"cell": {"a": 11.785, "b": 6.786, "c": 19.265}, "sites": [["Cu", "8d", 0.1674, 0.1843, 0.1396], ["Cu", "8d", 0.1684, 0.4759, 0.3056], ["Cu", "8d", 0.1699, 0.1426, 0.4714], ["As", "8d", 0.015, 0.0024, 0.684], ["As", "8d", 0.016, 0.3511, 0.8539], ["As", "8d", 0.0167, 0.3225, 0.5169], ["Se", "8d", 0.1656, 0.1434, 0.3471], ["Se", "8d", 0.1661, 0.4819, 0.6814], ["Se", "8d", 0.1665, 0.1874, 0.0152]], "relaxed_in": "r²SCAN", "starting_structure": "a measured one from the Crystallography Open Database"}, "ground_state": {"method": "r²SCAN", "program": "dft", "energy_above_hull_meV_per_atom": 0, "band_gap_eV": 0.08, "magnetic_order": "none"}, "notes_on_the_results": {"notes": ["With 1% less and more volume (steps of 0.01 in ln V), and the shape and atoms relaxed, the pressure changes by +0.69 and −0.66 GPa, which is a bulk modulus of 67.9 GPa. Each 1% of volume changes a by 0.29%, b by 0.34% and c by 0.37%.", "The r²SCAN gap changes by +28 meV when squeezed and by −27 meV when stretched, so dE/d ln V is −2.71 eV and dE/dP is 39.9 meV per GPa.", "The gap stays direct, so the least direct gap has nearly the same slope."]}, "run_times": {"this_property": ["r²SCAN relaxation in a fixed cell, 6 runs (72 atoms, 60 k-points): from 98 s (1 step) to 3.3 min (5 steps) on 16 vCPUs (AMD EPYC), summing to 15 min.", "r²SCAN single point with band energies, 3 runs (72 atoms): from 74 s (16 k-points, bands at 36 k-points) to 3.1 min (30 k-points, bands at 66 k-points) on 16 vCPUs (AMD EPYC), summing to 6.7 min.", "Together these used 5.9 vCPU-hours."]}}